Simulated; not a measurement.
{"formula": "La2CuInSe4", "space_group": "Cmcm", "property": "Bader charges", "method": {"name": "r²SCAN+rVV10, with Bader's analysis of the density", "program": "our DFT code", "known_error": "In our tests on over 100 crystals, our DFT code's and VASP's mean charges of an element differed by 0.01 e in the median, and by about 0.3 e at most, in perchlorates, where our DFT code's match a calculation with all the electrons."}, "notes": ["Sites are numbered by element in the order of the structure's list, and are given only where an element's atoms differ by 0.05 e or more.", "A Bader charge is not an oxidation state: in a salt it's usually smaller, and in an alloy it also counts how the atoms share the space.", "Our own script averages the atoms' charges, and gives any maximum of the density on a bond between two like atoms of a non-metal or metalloid to those atoms.", "The remaining notes are on the crystal's structure and ground state.", "r²SCAN+rVV10 puts Cu's and Ag's filled d levels too high, so such a compound's gap is typically 0.6 to 1.1 eV too narrow, and can close."], "structure": {"cell": {"a": 4.247, "b": 14.494, "c": 14.606}, "sites": [["La", "8f", 0, 0.3649, 0.0628], ["Cu", "4c", 0, 0.8403, 0.25], ["In", "4c", 0, 0.107, 0.25], ["Se", "4a", 0, 0, 0], ["Se", "4c", 0, 0.4354, 0.25], ["Se", "8f", 0, 0.2668, 0.6197]], "relaxed_in": "r²SCAN+rVV10", "starting_structure": "a calculated one from the Open Quantum Materials Database"}, "values": {"mean_charges_e": {"La": 1.81, "Cu": 0.33, "In": 0.68, "Se": -1.16}, "charges_of_unlike_sites_e": {"Se1": -1.27, "Se2": -1.05, "Se3": -1.15}, "mean_basin_volumes_Å3": {"La": 21.8, "Cu": 15.3, "In": 29.9, "Se": 34.0}}, "ground_state": {"method": "r²SCAN+rVV10", "program": "our DFT code", "energy_above_hull_meV_per_atom": 115, "magnetic_order": "none"}, "run_times": {"this_property": ["Our DFT code, r²SCAN+rVV10 single point with Bader charges (16 atoms, 96 k-points): 31 s on 16 vCPUs (AMD EPYC)."]}}